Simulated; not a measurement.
{"material": "amorphous Hf₇₂Si₂₈ oxide", "family": "amorphous high-κ oxides", "design": {"base": "Hf", "second": "Si", "second_percent": 28, "third": null, "third_percent": 0, "fourth": null, "fourth_percent": 0, "nitrogen": 0}, "nominal_atomic_percent": {"Hf": 24.0, "O": 66.67, "Si": 9.33}, "method": "One cell of this glass, which learned potentials quenched from the melt and DFT then relaxed. One cell's values scatter about the glass's. Springs kept the hot anions from pairing. So fast a quench leaves more disorder than a real glass has, and the composition may really crystallise or unmix. VASP then calculated the cells in r²SCAN+rVV10 at one k-point, without spin. A cell counts as relaxed if no force is over 0.15 eV/Å. A learned potential proposes how the ions follow a strain or a field, and directions in which it slides are pinned. That can leave one cell's modulus a fifth too high. The moduli are Voigt's averages, an upper bound. Neighbours are counted within 1.32 times the cation's usual distance to its three nearest anions, and their means are over the cations. The mean bond length averages each kind of bond's median. The formation energy is from the elements' crystals and molecules, whose runs had their own cutoff and k-meshes, with no correction. The electrons' responses are plain r²SCAN's. The spectrum is of independent electrons on a finer mesh, with the empty bands raised by HSE06's shift. Tauc's line is fitted where α is 30,000 to 200,000 per cm, and no gap is given where it ends well below the cells' lowest transitions. The index is at 633 nm, from ε∞ in a finite field, with that spectrum's dispersion.", "check_against_measurements": {"summary": "Against measurements on dense films and bulk glasses of oxides and oxynitrides, this method's mean error, and its root-mean-square error in a change, were: density 1% low and 5% (45 cases); Young's modulus 18% low and 21% (29 cases); index 1% high and 3% (34 cases); dielectric constant κ 3% low and 37% (76 cases); Tauc gap 13% low and 23% (31 cases, and 1 with no value). Over amorphous materials of all sorts, they were 1% high and 2% for 50 bond lengths, and 1% high and 13% for 53 coordination numbers. No formation energy or thermal conductivity was compared.", "properties": {"density": {"bar": "met", "least_change_taken_as_resolved": "12%"}, "Young's modulus": {"bar": "missed, with an error in a change of 21% (23% among films), against a bar of 11% and 64% for predicting no change", "least_change_taken_as_resolved": "26%"}, "refractive index": {"bar": "missed, with an error in a change of 4.1% among films, against a bar of 3.5% and 19% for predicting no change", "least_change_taken_as_resolved": "7%"}, "dielectric constant κ": {"bar": "missed, with an error in a change of 37% (45% among films), against a bar of 15% and 90% for predicting no change", "least_change_taken_as_resolved": "57%"}, "Tauc gap": {"bar": "missed, with an error in a change of 23%, against a bar of 9% and 39% for predicting no change", "least_change_taken_as_resolved": "26%"}, "mean bond length": {"bar": "missed, with an error in a change of 2.7% among films, against a bar of 2% and 22% for predicting no change", "least_change_taken_as_resolved": "4%"}, "mean coordination number": {"bar": "missed, with an error in a change of 13% (15% among films), against a bar of 10% and 69% for predicting no change", "least_change_taken_as_resolved": "17%"}}}, "atoms_in_the_cell": {"Hf": 24, "O": 68, "Si": 10}, "density_g_per_cm3": 6.811, "youngs_modulus_gpa": 101.354, "mean_coordination": 5.529, "mean_bond_length_angstrom": 1.989, "formation_energy_ev_per_atom": -3.476, "bulk_modulus_gpa": 89.998, "shear_modulus_gpa": 38.617, "failures": [], "structure_from_the_learned_potential": {"cubic_cell_side_angstrom": 11.135, "positions_angstrom": {"Hf": [[0.502, 9.218, 3.982], [4.575, 2.582, 3.999], [1.376, 4.032, 8.563], [9.388, 0.828, 8.251], [2.409, 3.462, 0.952], [6.226, 10.667, 3.209], [4.212, 3.108, 7.382], [10.319, 3.021, 3.33], [1.299, 0.584, 7.055], [9.484, 0.009, 1.601], [8.992, 0.53, 5.028], [5.476, 10.942, 6.52], [4.545, 6.348, 7.546], [7.975, 5.997, 7.336], [7.689, 5.018, 3.63], [7.024, 8.965, 8.323], [1.514, 0.62, 10.437], [10.181, 8.562, 6.814], [0.502, 8.968, 0.951], [1.902, 4.182, 4.722], [4.406, 7.967, 4.2], [1.943, 9.006, 8.688], [1.511, 1.127, 2.946], [7.144, 3.145, 6.125]], "O": [[6.37, 6.824, 8.272], [2.181, 2.454, 7.405], [6.27, 3.623, 4.193], [9.253, 2.027, 1.438], [3.75, 7.382, 2.464], [6.598, 8.72, 10.212], [8.076, 1.497, 6.794], [10.246, 9.382, 2.396], [2.631, 8.978, 4.605], [0.246, 7.526, 5.255], [6.312, 6.14, 2.787], [4.695, 10.117, 4.568], [1.475, 10.284, 2.484], [7.018, 10.932, 5.248], [7.666, 8.02, 1.37], [5.376, 1.901, 5.927], [10.544, 3.484, 8.536], [10.677, 7.536, 11.068], [5.576, 1.449, 2.453], [1.133, 5.116, 6.442], [8.0, 1.552, 9.527], [5.918, 9.936, 1.418], [10.767, 4.892, 4.4], [1.8, 2.853, 10.173], [0.158, 0.868, 8.902], [5.719, 4.444, 7.033], [3.635, 3.665, 5.472], [1.818, 9.478, 10.633], [8.953, 4.332, 2.198], [0.076, 7.888, 8.589], [8.689, 2.599, 4.561], [10.49, 0.922, 6.47], [9.043, 3.925, 10.717], [0.839, 2.533, 4.5], [9.965, 9.759, 5.164], [5.56, 9.048, 7.007], [1.148, 7.686, 2.386], [2.985, 3.282, 3.025], [9.394, 5.943, 9.207], [10.506, 0.898, 3.357], [8.122, 11.109, 3.111], [4.488, 6.68, 5.641], [4.369, 3.135, 0.709], [8.99, 10.031, 8.075], [0.815, 9.705, 7.151], [5.412, 2.183, 8.65], [5.842, 1.071, 10.941], [2.466, 11.012, 8.767], [3.364, 4.755, 8.234], [8.234, 7.981, 7.008], [2.339, 1.26, 1.047], [6.301, 10.979, 8.473], [9.946, 6.293, 6.722], [2.258, 5.453, 1.226], [7.893, 5.021, 5.63], [0.644, 2.959, 1.945], [3.375, 11.091, 6.399], [1.371, 11.013, 4.918], [3.344, 0.853, 3.914], [2.226, 5.891, 3.859], [8.496, 6.885, 3.675], [3.304, 7.696, 8.299], [6.359, 8.566, 3.656], [0.819, 5.615, 9.638], [8.079, 4.084, 8.122], [8.254, 10.346, 0.288], [6.903, 3.21, 0.979], [11.068, 10.985, 0.334]], "Si": [[7.267, 7.486, 2.824], [6.428, 1.198, 9.431], [7.071, 9.265, 0.498], [2.351, 6.558, 2.394], [11.068, 5.94, 5.623], [3.04, 10.602, 4.849], [9.297, 4.246, 9.181], [10.816, 6.739, 9.694], [8.495, 3.342, 0.954], [5.625, 2.194, 0.952]]}}, "structure_relaxed_by_dft": {"cubic_cell_side_angstrom": 11.128, "positions_angstrom": {"Hf": [[0.495, 9.212, 3.987], [4.569, 2.583, 3.998], [1.368, 4.023, 8.546], [9.401, 0.838, 8.238], [2.398, 3.467, 0.944], [6.211, 10.667, 3.209], [4.201, 3.112, 7.371], [10.312, 3.009, 3.337], [1.304, 0.583, 7.042], [9.477, 0.007, 1.606], [8.98, 0.516, 5.022], [5.47, 10.95, 6.524], [4.545, 6.329, 7.552], [7.961, 5.991, 7.339], [7.687, 5.01, 3.641], [7.017, 8.955, 8.316], [1.525, 0.61, 10.429], [10.169, 8.556, 6.821], [0.503, 8.967, 0.954], [1.904, 4.186, 4.696], [4.411, 7.962, 4.208], [1.94, 8.996, 8.682], [1.512, 1.123, 2.933], [7.142, 3.138, 6.124]], "O": [[6.362, 6.833, 8.263], [2.177, 2.45, 7.399], [6.261, 3.625, 4.194], [9.258, 2.026, 1.442], [3.757, 7.424, 2.449], [6.582, 8.711, 10.204], [8.065, 1.481, 6.786], [10.24, 9.386, 2.405], [2.635, 8.971, 4.608], [0.255, 7.525, 5.257], [6.292, 6.137, 2.816], [4.692, 10.118, 4.571], [1.477, 10.267, 2.482], [7.009, 10.927, 5.238], [7.645, 8.01, 1.379], [5.374, 1.905, 5.912], [10.526, 3.452, 8.519], [10.659, 7.53, 11.066], [5.564, 1.457, 2.448], [1.135, 5.11, 6.447], [8.004, 1.562, 9.512], [5.906, 9.937, 1.421], [10.774, 4.886, 4.399], [1.793, 2.85, 10.164], [0.172, 0.851, 8.896], [5.708, 4.446, 7.033], [3.622, 3.654, 5.472], [1.803, 9.472, 10.626], [8.954, 4.328, 2.205], [0.07, 7.874, 8.583], [8.679, 2.602, 4.56], [10.481, 0.929, 6.461], [9.049, 3.923, 10.712], [0.849, 2.524, 4.487], [9.958, 9.757, 5.17], [5.57, 9.052, 6.978], [1.148, 7.685, 2.385], [2.98, 3.289, 3.019], [9.383, 5.928, 9.19], [10.499, 0.892, 3.362], [8.109, 11.118, 3.107], [4.506, 6.669, 5.645], [4.36, 3.135, 0.7], [8.994, 10.028, 8.068], [0.817, 9.698, 7.147], [5.418, 2.171, 8.619], [5.843, 1.072, 10.928], [2.48, 11.0, 8.758], [3.351, 4.747, 8.24], [8.231, 7.972, 7.013], [2.348, 1.268, 1.048], [6.305, 10.966, 8.469], [9.93, 6.289, 6.712], [2.271, 5.462, 1.224], [7.886, 5.015, 5.632], [0.647, 2.958, 1.946], [3.37, 11.099, 6.395], [1.368, 11.003, 4.913], [3.341, 0.853, 3.907], [2.26, 5.909, 3.858], [8.492, 6.882, 3.684], [3.301, 7.696, 8.267], [6.357, 8.573, 3.666], [0.805, 5.593, 9.637], [8.064, 4.065, 8.106], [8.252, 10.329, 0.294], [6.905, 3.207, 0.977], [11.072, 10.991, 0.35]], "Si": [[7.257, 7.48, 2.837], [6.433, 1.195, 9.417], [7.053, 9.254, 0.499], [2.369, 6.576, 2.388], [11.065, 5.938, 5.628], [3.039, 10.595, 4.844], [9.281, 4.225, 9.167], [10.8, 6.726, 9.694], [8.499, 3.343, 0.957], [5.62, 2.196, 0.947]]}}, "run_times": ["melt and quench on the learned potential PET-MAD-S 1.6, 6 runs (99 to 102 atoms): 7,144 to 7,754 s each on 4 vCPUs (AMD EPYC).", "r²SCAN+rVV10 relaxation in VASP, 6 runs (99 to 102 atoms): 292 to 1,944 s each on 16 vCPUs (AMD EPYC, Intel Xeon).", "r²SCAN response to a field in VASP, 4 runs (99 to 102 atoms): 719 to 2,173 s each on 16 vCPUs (AMD EPYC, Intel Xeon).", "r²SCAN+rVV10 force constants in VASP, 4 runs (99 to 102 atoms): 537 to 829 s each on 16 vCPUs (AMD EPYC, Intel Xeon).", "r²SCAN+rVV10 elastic constants in VASP, 6 runs (99 to 102 atoms): 877 to 1,887 s each on 16 vCPUs (AMD EPYC, Intel Xeon).", "HSE06 levels in VASP, 4 runs (99 to 102 atoms): 152 to 335 s each on 16 vCPUs (AMD EPYC, Intel Xeon).", "r²SCAN optical spectrum in VASP, 4 runs (99 to 102 atoms): 516 to 755 s each on 16 vCPUs (AMD EPYC, Intel Xeon).", "r²SCAN response to a field in VASP (again, by damped steps, as the Born charges had missed their sum rule) (102 atoms): 1,377 s on 16 vCPUs (Intel Xeon)."]}